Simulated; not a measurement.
{"title": "Diffusion of Re through RhAl, by Al vacancies", "series": ["Guests in RhAl, on the Al site", "Re in intermetallic compounds, on a host atom's site"], "method": "Plane-wave PAW DFT in our DFT code, in a neutral periodic cell of the ideal crystal, of fixed size, at 0 K, with no zero-point energy or spin–orbit coupling. The learned potentials PET-MAD-S 1.6 and PET-OMat-S 1.0 proposed starting structures, and give none of the values. r²SCAN relaxed them with quicker settings: a 2×2×2 k-mesh, a smearing of 0.2 eV, coarser grids, larger cores for a host's late metals, and plane waves that fade out around 390 eV. r²SCAN's energies are single points at those structures, on a 8×8×8 mesh (interpolated from a coarser one) with that cutoff at 450 eV and a search for lower electronic and magnetic states, and are extrapolated from a smearing of 0.1 eV to none. PBEsol, RPBE and optB86b-vdW gave single points on the coarse mesh, with spin only where r²SCAN has moments and with those structures stretched to each one's own lattice, and take r²SCAN's correction for the mesh.", "search": "As the barrier was high, each potential led a search of its own. In the one that is kept, the potential found 10 forms and tried 40 paths between them. Over both, r²SCAN made 20 relaxations, screened the saddles that could matter by single points, and made 8 climbing-image elastic bands, from bent starts. No saddle's vibrations were calculated. The search allows one vacancy, within 5.4 Å of the guest, and at most one host atom on a wrong site, so it leaves out clusters of vacancies. This is diffusion through the perfect lattice, while in a real film grain boundaries are often much faster.", "definitions": "The migration barrier is the highest saddle of the lowest path found on which the guest can travel without end, over the defect's lowest form. The pair has to travel as a whole, so the vacancy must also get round the guest, or leave it and come back. A binding energy is positive where the two attract. The activation energies are the highest saddle over the lone guest on its site, with and without the cost of making the vacancy, and hold at low temperature while few guests are paired. But where a vacancy costs less than the binding energy, most guests on these sites are paired in equilibrium, so the one with equilibrium vacancies counts from the pair, and equals the migration barrier. Clusters aren't allowed for. A guest that prefers another sort of site has to pay that difference too. A removed host atom goes to a reservoir at either of two limits. Each is where the host meets that pure element (face-centred cubic Rh; face-centred cubic Al) or, if that comes first, where the other element's vacancies cost nothing. Each method has its own limits, which are named as in r²SCAN. These are outer bounds, which ignore antisites, the host's other compounds and any that the guest would form. A relaxation volume is by how much the defect would swell a free crystal, and directions are on the conventional cell's three axes.", "known_errors": "Against measurements, the main method's activation energies with equilibrium vacancies, taken at a pure element's chemical potential or midway between the two and not at these records' narrower limits, were 51% off on average (2.25 eV, and at worst 101% too high, for Mo in MoSi₂) for 10 cases in TiC, ZrC, NbC, NiAl, MoSi₂, TiSi₂, CoSi₂ and TiN, and 9 were too high. That misses our mark for the values. The other functionals erred alike. The cell's size and the search's limits explain a part. The rest, which wasn't tested, is probably that real samples are off stoichiometry, and diffuse by clusters of defects or along boundaries. So diffusion in a real film may be many decades faster. The barrier wasn't checked apart from the other terms. In tests, a final mesh 1.6 times as dense moved 9 barriers by 0.01 eV on average (0.4% of their size, and 0.03 eV at most), and 21 vacancies' formation energies by 0.03 eV on average (1.4% of their size, and 0.13 eV at most). Cells of twice the size moved 14 barriers by 0.09 eV on average (3.0% of their size, and 0.39 eV at most), and 12 vacancies' formation energies by 0.07 eV on average (2.3% of their size, and 0.29 eV at most). VASP in our DFT code's place moved 7 barriers by 0.01 eV on average (0.3% of their size, and 0.02 eV at most), and 4 vacancies' formation energies by 0.01 eV on average (0.3% of their size, and 0.02 eV at most). The search can miss a lower path or form. Of 53 routes that a test searched again, twice as hard and with other potentials, 4 ended with a saddle or a resting form over 0.1 eV lower, and 2 with one that much higher, by up to 23% of the barrier. Binding energies are less sure in proportion. The denser mesh moved 7 of them by 0.03 eV on average (9% of their size, and 0.06 eV at most), and the larger cells moved 10 by 0.04 eV (10%, and 0.14 eV at most).", "doubts": ["Some of these results are doubtful; see the notes after them."], "host": {"name": "RhAl", "structure": "CsCl type", "space_group": "Pm-3m (221)", "r²SCAN lattice constants, Å": [2.979, 2.979, 2.979], "r²SCAN bulk modulus, GPa": 213, "supercell": "108 sites, at least 12.64 Å from their images", "formation energy, eV per atom": {"r²SCAN": -1.16, "PBEsol": -1.09, "RPBE": -1.06, "optB86b-vdW": -1.07}, "r²SCAN mean Bader charges, e": {"Rh": -2.15, "Al": 2.15}, "r²SCAN chemical potentials, in eV from the pure elements'": {"Rh-rich (where Al vacancies cost nothing)": {"Rh": -0.2, "Al": -2.13}, "Al-rich (where Rh vacancies cost nothing)": {"Rh": -1.98, "Al": -0.34}}}, "values": {"migration barrier, eV": {"r²SCAN": 2.97, "PBEsol": 2.71, "RPBE": 2.53, "optB86b-vdW": 2.44}, "vacancy's formation energy, eV": {"against pure Al": {"r²SCAN": 2.13, "PBEsol": 2.22, "RPBE": 1.89, "optB86b-vdW": 2.02}, "Rh-rich (where Al vacancies cost nothing)": {"r²SCAN": 0.0, "PBEsol": 0.05, "RPBE": 0.0, "optB86b-vdW": 0.0}, "Al-rich (where Rh vacancies cost nothing)": {"r²SCAN": 1.78, "PBEsol": 1.98, "RPBE": 1.59, "optB86b-vdW": 1.73}}, "activation energy with equilibrium vacancies, eV": {"Rh-rich (where Al vacancies cost nothing)": {"r²SCAN": 2.97, "PBEsol": 2.71, "RPBE": 2.53, "optB86b-vdW": 2.44}, "Al-rich (where Rh vacancies cost nothing)": {"r²SCAN": 4.68, "PBEsol": 4.61, "RPBE": 4.08, "optB86b-vdW": 4.12}}, "binding energy of the lowest pair, eV": {"r²SCAN": 0.07, "PBEsol": 0.08, "RPBE": 0.04, "optB86b-vdW": 0.06}, "activation energy at a fixed concentration of vacancies, eV": {"r²SCAN": 2.9, "PBEsol": 2.63, "RPBE": 2.5, "optB86b-vdW": 2.39}, "r²SCAN binding energy of a pair 5.16 Å apart, eV": 0.07, "the path's highest hop that moves the guest": {"in which": "the guest moves 2.39 Å", "its top over the lowest pair, eV": {"r²SCAN": 2.22, "PBEsol": 1.95, "RPBE": 1.9, "optB86b-vdW": 1.84}}, "directions": "That barrier is for travel in all three dimensions.", "agreement": "r²SCAN, PBEsol, RPBE and optB86b-vdW put the migration barrier from 2.44 to 2.97 eV, a spread of 18% of r²SCAN's value."}, "rates": {"about": "Each is log₁₀ of a rate in s⁻¹, as ν exp(−E/kT) with that functional's energy. ν is 7 THz, the frequency in a sine-shaped well of the limiting hop's r²SCAN height, length and mass. That leaves out the entropy and the number of equivalent hops, which can add two or more decades, and an error of 0.1 eV is 0.75 decades at 400 °C.", "one pair's passages over the highest saddle": {"100 °C": {"r²SCAN": -27.2, "PBEsol": -23.7, "RPBE": -21.4, "optB86b-vdW": -20.1}, "400 °C": {"r²SCAN": -9.4, "PBEsol": -7.4, "RPBE": -6.1, "optB86b-vdW": -5.4}, "800 °C": {"r²SCAN": -1.1, "PBEsol": 0.1, "RPBE": 0.9, "optB86b-vdW": 1.4}}}, "the lowest form, in r²SCAN": {"form": "The guest is on a site of Al, 0.04 Å from its centre. Empty site: Al (5.1 Å from the guest).", "guest's nearest atoms' distances, Å": {"Rh": [2.59, 2.62, 2.62, 2.62, 2.63, 2.63, 2.63, 2.65], "Al": [2.95, 2.96, 2.96, 2.98, 2.99, 2.99]}, "guest's Bader charge, e": 0.22, "guest's Bader volume, Å³": 15.2, "guest's moment, μB": 1.55, "relaxation volume, Å³": -1.0, "atoms around the guest (x y z from it, Å)": "Rh 1.50 -1.50 1.49; Rh 1.50 1.54 1.49; Rh 1.50 -1.50 -1.53; Rh -1.54 -1.50 1.49; Rh 1.49 1.53 -1.53; Rh -1.53 -1.49 -1.53; Rh -1.53 1.53 1.49; Rh -1.53 1.53 -1.52; Al -0.01 0.01 2.95; Al 2.96 0.01 -0.01; Al -0.01 -2.96 -0.01; Al -0.02 0.02 -2.98; Al -0.02 2.99 -0.02; Al -2.99 0.02 -0.02"}, "the highest saddle, in r²SCAN": {"on a hop in which": "an atom of Al moves 2.91 Å", "that atom's nearest atoms' distances, Å": {"Rh": [2.27, 2.3, 2.32], "Re": [2.35]}, "guest's nearest atoms' distances, Å": {"Al": [2.35, 2.49, 2.5, 2.56, 2.57, 2.6], "Rh": [2.49, 2.92, 2.94, 2.98, 3.03]}, "guest's Bader charge, e": -2.26, "guest's Bader volume, Å³": 24.5, "guest's moment, μB": 0.0, "relaxation volume, Å³": 5.4, "atoms around the guest (x y z from it, Å)": "Al 1.69 1.63 0.05; Al -1.38 -1.41 -1.51; Rh 1.57 -1.32 -1.42; Al -1.39 -1.38 1.56; Al -1.36 1.62 -1.45; Al 1.63 -1.34 1.48; Al -1.34 1.62 1.53; Rh -2.92 0.13 0.04; Rh 0.07 -2.93 0.08; Rh 0.06 0.17 -2.98; Rh 0.11 0.11 3.02; Rh 0.00 3.22 0.03; Rh 3.33 0.02 0.08"}, "path": {"about": "Energies here are r²SCAN's with the quicker settings, over form A, which is the lowest with the final ones. These hops can be repeated without end, and each round advances the guest by 4.21 Å along [0 1 1] on average.", "forms": {"A": {"energy, eV": 0.0, "form": "The guest is on a site of Al, 0.04 Å from its centre. Empty site: Al (5.1 Å from the guest)."}, "B": {"energy, eV": 0.0, "form": "The guest is on a site of Al, 0.03 Å from its centre. Empty site: Al (4.2 Å from the guest)."}, "C": {"energy, eV": 1.63, "form": "The guest is on a site of Al, 0.18 Å from its centre. Empty or shared site: Rh (2.4 Å from the guest). An atom of Rh (3.7 Å from the guest) stands on a site of Al."}, "D": {"energy, eV": 0.58, "form": "The guest is on a site of Rh, 0.02 Å from its centre. Empty or shared site: Al (2.6 Å from the guest). An atom of Rh (2.5 Å from the guest) stands on a site of Al."}, "E": {"energy, eV": 0.65, "form": "The guest is on a site of Rh, 0.08 Å from its centre. Empty or shared site: Al (2.5 Å from the guest). An atom of Rh (2.5 Å from the guest) stands on a site of Al."}}, "hops": [{"from": "A", "to": "B", "in which": "an atom of Al moves 2.89 Å", "top, eV": 2.24}, {"from": "B", "to": "C", "in which": "an atom of Rh moves 2.16 Å", "top, eV": 1.85}, {"from": "C", "to": "D", "in which": "the guest moves 2.39 Å", "top, eV": 2.21}, {"from": "D", "to": "E", "in which": "an atom of Al moves 2.91 Å", "top, eV": 2.92}, {"from": "E", "to": "D", "in which": "an atom of Al moves 2.91 Å", "top, eV": 2.92}, {"from": "D", "to": "C", "in which": "the guest moves 2.39 Å", "top, eV": 2.21}, {"from": "C", "to": "B", "in which": "an atom of Rh moves 2.16 Å", "top, eV": 1.85}, {"from": "B", "to": "A", "in which": "an atom of Al moves 2.89 Å", "top, eV": 2.24}]}, "notes_on_the_results": {"doubts": ["A host atom's hop limits the path, and atoms can take wrong sites well under its top. Cycles with two host atoms on wrong sites weren't tried, so the barrier is an upper bound."]}, "run_times": ["r²SCAN relaxation of the perfect supercell, in our DFT code (108 atoms): 87 s on 16 vCPUs (AMD EPYC).", "r²SCAN single points at the full cutoff, on the fine mesh with a search for lower electronic states, and on the coarse mesh, in our DFT code, 7 runs (107 to 108 atoms): 29 to 45 s each on one H100.", "single points in PBEsol, RPBE, optB86b-vdW, in our DFT code, 4 runs (107 to 108 atoms): 9 to 66 s each on one H100.", "relaxations of a reference crystal or molecule in each functional, in our DFT code, 8 runs (1 to 2 atoms): 5 to 16 s each on 8 vCPUs (AMD EPYC).", "a search for forms and paths with the learned potential PET-OMat-S 1.0, which only proposes structures (107 atoms): 358 s on 8 vCPUs (AMD EPYC).", "a stretch of the search for the lowest path, which is many r²SCAN relaxations and elastic bands, in our DFT code, 2 runs (107 atoms): 137 to 138 s each on one H100.", "a search for forms and paths with the learned potential PET-MAD-S 1.6, which only proposes structures (107 atoms): 477 s on 8 vCPUs (Intel Xeon).", "a search for single sites' forms with the learned potential PET-OMat-S 1.0, which only proposes structures, 2 runs (107 to 108 atoms): 41 to 154 s each on 4 vCPUs (AMD EPYC, Intel Xeon).", "r²SCAN relaxations of one site, in our DFT code, 2 runs (107 to 108 atoms): 57 to 198 s each on 8 vCPUs (AMD EPYC, AMD EPYC 9755)."]}